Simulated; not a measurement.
{"formula": "Li2HfTeO6", "space_group": "R3", "property": "relaxed structure and formation energy", "method": {"name": "r²SCAN", "program": "dft", "known_error": "On oxides and halides in our tests, it missed measured formation enthalpies by 0.07 eV per atom and volumes by 1% on average. Its competing phases and elements may have used any of our builds. Put on one zero, their energies agreed within 0.13 meV per atom in nine of ten, but about one magnetic run in fifty ended in another state."}, "notes": ["A learned potential took the relaxation's first steps, and DFT finished it. No distortion of lower symmetry was looked for, except any that an order of spins or orbitals brings, so the crystal may be unstable against one.", "The values with spin–orbit coupling rest on a further run, with no atom moved. All the others leave it out.", "The hull is built from a list of measured and predicted phases of these elements, in the same method. Most of those were relaxed by a learned potential and then loosely by DFT, which in a few left the potential's cell as it was.", "In our tests the cohesive energies of 22 transition metals missed by 0.4 eV per atom on average, and a compound carries its elements' errors in proportion.", "A label such as Li1 counts that element's sites, in the structure's order.", "The formation energy is relative to bcc Li, hcp Hf, trigonal Te and O₂ molecules.", "Our list of phases has no other structure of this formula, so none was compared.", "The gap in r²SCAN is typically 20 to 30% too narrow, by our tests."], "structure": {"cell": {"a": 5.154, "c": 13.817}, "sites": [["Li", "3a", 0, 0, 0], ["Li", "3a", 0, 0, 0.4906], ["Hf", "3a", 0, 0, 0.2147], ["Te", "3a", 0, 0, 0.7109], ["O", "9b", 0.0045, 0.3751, 0.4521], ["O", "9b", 0.0482, 0.689, 0.292]], "relaxed_in": "r²SCAN", "before_relaxation": {"source": "a calculated one, made by putting other elements into a structure from the Materials Project or the Crystallography Open Database and relaxing it with the learned potential PET-OMat", "space_group": "R3", "cell": {"a": 5.207, "c": 13.928}, "sites": [["Li", "3a", 0, 0, 0], ["Li", "3a", 0, 0, 0.4895], ["Hf", "3a", 0, 0, 0.2156], ["Te", "3a", 0, 0, 0.7122], ["O", "9b", 0.0033, 0.3759, 0.4544], ["O", "9b", 0.0484, 0.6924, 0.2935]]}}, "values": {"formation_energy_eV_per_atom": -2.326, "energy_above_hull_meV_per_atom": 0, "cohesive_energy_eV_per_atom": 5.21, "band_gap_eV": 3.96, "gap_is_direct": false, "least_direct_gap_eV": 4.33, "density_g_per_cm3": 6.52, "volume_Å3_per_atom": 10.6, "magnetic_order": "none", "formation_energy_with_spin_orbit_eV_per_atom": -2.317, "band_gap_with_spin_orbit_eV": 3.96, "least_direct_gap_with_spin_orbit_eV": 4.34, "dimensions_of_bonding": 3, "is_polar": true, "nearest_neighbours_Å": {"Te–O": 1.91, "Li–O": 1.99, "Hf–O": 2.04}, "neighbours": {"Li1": "6 O (3 at 1.99 and 3 at 2.32 Å) [LiO₆ octahedron, uneven bonds, angles 76 to 112°]", "Li2": "6 O (3 at 1.99 and 3 at 2.41 Å) [LiO₆ octahedron, uneven bonds, angles 67 to 113°]", "Hf": "6 O (3 at 2.04 and 3 at 2.11 Å) [HfO₆ octahedron, angles 85 to 95°]", "Te": "6 O (3 at 1.91 and 3 at 1.93 Å) [TeO₆ octahedron, angles 87 to 94°]", "O1": "1 Te at 1.91 Å, 2 Li at 1.99 and 2.32 Å and 1 Hf at 2.11 Å", "O2": "1 Te at 1.93 Å, 2 Li at 1.99 and 2.41 Å and 1 Hf at 2.04 Å"}, "shortest_distances_of_other_pairs_Å": {"Li–Hf": 2.97, "Li–Li": 3.68}, "lowest_mixture_of_other_formulas": [{"formula": "Li2TeO4", "space_group": "P4_122", "share_of_atoms": 0.7, "formation_energy_eV_per_atom": -1.68, "structure_is_from": "the Materials Project"}, {"formula": "HfO2", "space_group": "P2_1/c", "share_of_atoms": 0.3, "formation_energy_eV_per_atom": -3.802, "structure_is_from": "the Materials Project"}], "energy_above_that_mixture_meV_per_atom": -9}, "measured": ["Measured: band gap 3.98 eV (powder)."], "notes_on_the_results": {"notes": ["Through its 6 O, Li1 shares a face with 1 Hf, edges with 3 Te, and corners with 6 Li (Li–O–Li 117 to 122°) and 3 Hf. Through its 6 O, Li2 shares a face with 1 Te, edges with 3 Hf, and corners with 6 Li (Li–O–Li 117 to 122°) and 3 Te. Through its 6 O, Hf shares a face with 1 Li, edges with 3 Li, and corners with 3 Li and 6 Te. Through its 6 O, Te shares a face with 1 Li, edges with 3 Li, and corners with 3 Li and 6 Hf.", "The relaxed crystal is itself among the listed phases, one from OQMD.", "No moments survive from a start with parallel spins.", "The band gap is indirect, from a point near k = (0.25, 0.09, 0.31) to the zone-boundary point k = (0, 0.5, 1). The least direct gap lies at the zone-boundary point k = (0, 0.5, 1). Here k is in the reciprocal axes of the conventional cell."]}, "run_times": {"relaxation_and_ground_state": ["r²SCAN single point, 3 runs (10 atoms): from 4 s (4×4×4 k-mesh) to 21 s (7×7×7 k-mesh) on 4 vCPUs (Intel Xeon), summing to 44 s.", "r²SCAN relaxation (10 atoms, 98 k-points, 6 steps): 6 s on 4 vCPUs (AMD EPYC 9R45).", "r²SCAN single point with band energies, 2 runs (10 atoms, 98 k-points): 8 s (bands at 30 k-points) and 9 s (bands at 92 k-points) on 4 vCPUs.", "r²SCAN+SOC single point with band energies (10 atoms, 4×4×4 k-mesh, bands at 10 k-points): 15 s on 4 vCPUs (Intel Xeon 6975P-C).", "Together these used 5.5 vCPU-minutes."]}}